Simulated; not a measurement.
{"formula": "TiTa3C4", "space_group": "Pm-3m", "property": "vacancy", "of": {"defect": "C vacancy", "site": ["C", "3d", 0.5, 0, 0], "charge": 0}, "method": {"name": "r²SCAN supercell, relaxed in a fixed cell", "program": "dft", "known_error": "In 25 pure metals the vacancy's energy was 0.3 eV from the measured one on average and up to 1.1 eV off; no alloy or metallic compound was checked, and of magnetic compounds only two oxides, whose O vacancies were 0.3 and 0.9 eV too high."}, "notes": ["It is in a supercell of 72 atoms that repeats every 9.9 Å.", "In the compound the chemical potential of C is at most its element's, and wherever it is lower, the vacancy costs less by as much.", "An element's sites are numbered in the order in which the structure lists them.", "The values leave out spin–orbit coupling."], "values": {"formation_energy_with_its_atom_put_in_its_element_eV": 0.75, "the_same_with_no_atom_moved_eV": 1.29, "element_as": "graphite (space group P6_3/mmc)", "change_of_net_moment_muB": 0.0}, "structure": {"cell": {"a": 4.433}, "sites": [["Ti", "1a", 0, 0, 0], ["Ta", "3c", 0, 0.5, 0.5], ["C", "1b", 0.5, 0.5, 0.5], ["C", "3d", 0.5, 0, 0]], "relaxed_in": "r²SCAN", "starting_structure": "a calculated one from the Alexandria database"}, "ground_state": {"method": "r²SCAN", "program": "dft", "energy_above_hull_meV_per_atom": 1, "magnetic_order": "none"}, "notes_on_the_results": {"notes": ["Of the sites that DFT relaxed, the cheapest is C2.", "Relaxing moves the nearest atoms: 2 Ti by 0.10 Å outwards on average; 4 Ta by 0.10 Å outwards on average.", "A learned potential (PET-OMat) gave DFT its first guesses, and found no other low minimum by pushing the atoms around this vacancy. Also relaxed: C1, 0.01 eV higher (its largest move is Ti's 0.06 Å)."]}, "run_times": {"this_property": ["The learned potential PET-OMat, relaxations of a supercell with a vacancy (71 atoms, 2 defect positions): 23 s on 16 vCPUs (AMD EPYC).", "r²SCAN relaxation in a fixed cell, 3 runs (3×3×3 k-mesh): from 25 s (71 atoms, 6 steps) to 51 s (72 atoms, 5 steps) on 16 vCPUs (AMD EPYC), summing to 2.0 min.", "r²SCAN single point, 6 runs (71 atoms): from 28 s (3×3×3 k-mesh, spin-polarised) to 3.2 min (162 k-points) on 16 vCPUs (AMD EPYC), summing to 7.4 min.", "r²SCAN single point, 4 runs: from 4 s (8 atoms, 1,458 k-points) to 1.8 min (71 atoms, 3×3×3 k-mesh) on 4 vCPUs (AMD EPYC), summing to 3.2 min.", "Together these used 2.8 vCPU-hours.", "Its runs, timed or not, include those on the perfect crystal, but not any shared ones behind its element's energy."]}}